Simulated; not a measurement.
{"formula": "SrS", "space_group": "Fm-3m", "property": "an insulator's quasiparticle gap, as photoemission measures it", "method": {"name": "G₀W₀, starting from the crystal as relaxed in r²SCAN+rVV10", "program": "dft", "settings": {"start": "r²SCAN"}, "as_run": ["G₀W₀ from r²SCAN, by the DFT code, on the structure that r²SCAN+rVV10 relaxed in the DFT code, with the screening's full dependence on frequency and without spin–orbit coupling or phonons."], "by_quantity": ["band gap, least direct gap: G₀W₀ from r²SCAN"], "in_general": "One step of many-body perturbation theory corrects a starting functional's band edges for screened exchange and correlation. Excitons, phonons and spin–orbit coupling, which usually lower absorption edges, are left out. Started from r²SCAN it averaged 0.1 eV above 24 simple solids' measured gaps, and started from HSE06 0.3, scattering by 0.2. From r²SCAN, shallow filled d levels left gaps too narrow, by 1.4 eV in CuCl and 0.5 in ZnO, probably partly because our basis is incomplete. The DFT code calculates the quasiparticle levels. Our own scripts extrapolate them in plane waves and k-points, interpolate the corrections onto the crystal's denser bands, and for heavy atoms may estimate spin–orbit coupling from its effect in r²SCAN."}, "notes": ["G₀W₀ from r²SCAN, by the DFT code, on the structure that r²SCAN+rVV10 relaxed in the DFT code, with the screening's full dependence on frequency and without spin–orbit coupling or phonons."], "values": {"band_gap_by_G₀W₀_from_r²SCAN_in_eV": 4.38, "least_direct_gap_by_G₀W₀_from_r²SCAN_in_eV": 4.91, "excess_of_the_least_direct_gap_over_the_band_gap_by_G₀W₀_from_r²SCAN_in_eV": 0.53}, "structure": {"cell": {"a": 6.017}, "sites": [["Sr", "4a", 0, 0, 0], ["S", "4b", 0.5, 0.5, 0.5]], "relaxed_in": "r²SCAN+rVV10", "starting_structure": "a measured one from the Crystallography Open Database"}, "notes_on_the_results": {"notes": ["Band gap by G₀W₀: 4.38 eV, indirect, from Γ to X. The least direct gap is 4.91 eV, at X.", "In r²SCAN without rVV10, G₀W₀'s two edge states lie 2.90 eV apart. With bare exact exchange in place of r²SCAN's exchange and correlation they would lie 9.6 eV apart, so screening takes back 5.2 eV. The quasiparticles' weights Z are 0.78 at the top and 0.83 at the bottom.", "Convergence: 128 k-points, with the screening and the empty bands cut off at 100 eV, give an unconverged 4.10 eV. Extrapolating the mesh, from 64 and 128 points, changes that by +0.02 eV. Extrapolating the basis, by runs with harder PAW files and cutoffs of up to 600 eV on a coarser mesh, changes it by +0.26 eV. The numerical error is about ±0.06 eV, mostly from the basis.", "Spin–orbit coupling narrows r²SCAN's gap by 0.03 eV."], "on_the_method": {"caveats": ["The numerical error is about ±0.06 eV, mostly from the basis."], "uncertainty_of_the_calculation": {"band gap": "0.06 eV"}}}, "run_times": {"this_calculation": ["G₀W₀@r²SCAN quasiparticle energies with their ground state, 6 runs (2 atoms): from 2 s (2×2×2 k-mesh, 132 bands, 100 eV screening cutoff) to 3.3 min (2×2×2 k-mesh, 1,825 bands, 600 eV screening cutoff) on 4 vCPUs (Intel Xeon), summing to 5.0 min.", "r²SCAN single point, 2 runs (2 atoms): 1 s (6×6×6 k-mesh) and 1 s (9×9×9 k-mesh) on 4 vCPUs (Intel Xeon).", "r²SCAN single point with band energies, 2 runs (2 atoms, 6×6×6 k-mesh): 1 s (bands at 46 k-points) and 1 s (bands at 6 k-points) on 4 vCPUs (Intel Xeon).", "r²SCAN+SOC single point with band energies (2 atoms, 6×6×6 k-mesh, with a search for the band edges over many further k-points): 5 s on 4 vCPUs (Intel Xeon).", "Together these used 21 vCPU-minutes."]}}